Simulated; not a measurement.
{"formula": "Sc3Fe2Si4", "space_group": "C2/m", "property": "altermagnetism and spin splitting", "method": {"name": "r²SCAN", "program": "dft", "known_error": "Its classing of a given order agreed with a second analysis for all 137 antiferromagnets in our tests, so it is as sure as the calculated order and structure."}, "notes": ["In the calculated order, spins are opposed in half of the Fe–Fe pairs at 2.98 Å and in all at 3.97 Å. The real crystal's pattern can be another.", "The remaining notes are on the crystal's structure and ground state.", "r²SCAN puts the magnetic metals Cr, Fe and Co too low in energy beside many of their compounds, so one that has been made can seem unstable, most of all where that element is among its competing phases.", "r²SCAN can give a metal moments that are too large, or that the real one lacks, and can choose the wrong order."], "caution": "The crystal's structure or ground state is in some doubt; see the notes after the results.", "structure": {"cell": {"a": 9.889, "b": 3.973, "c": 7.594, "beta": 108.58}, "sites": [["Sc", "2a", 0, 0, 0], ["Sc", "4i", 0.3733, 0, 0.3092], ["Fe", "4i", 0.3201, 0, 0.6471], ["Si", "4i", 0.0948, 0, 0.4118], ["Si", "4i", 0.2816, 0, 0.9258]], "relaxed_in": "r²SCAN", "starting_structure": "a calculated one from the Alexandria database"}, "values": {"is_altermagnet": false, "largest_spin_moment_within_a_sphere_μB": 1.66}, "ground_state": {"method": "r²SCAN", "program": "dft", "energy_above_hull_meV_per_atom": 50, "magnetic_order": "antiferromagnetic"}, "notes_on_the_results": {"notes": ["It isn't an altermagnet, since a translation takes one spin's atoms to the other's, which makes the two spins' bands the same at every k-point. None of the orders that were searched is one.", "The remaining notes are on the crystal's structure and ground state.", "In its magnetic order, a distortion shifts atoms by up to 0.02 Å, which is averaged out in the structure that is given."]}}